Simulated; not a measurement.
{"title": "A matched pair for the selective deposition of Ru: Ru(C₆H₆)(chd), with no inhibitor, on TiN(100) and on Si₃N₄", "precursor": "Ru(C₆H₆)(chd) [(benzene)(1,3-cyclohexadiene)ruthenium]", "co-reactant": "H₂ [hydrogen]", "series": ["Selective deposition: each precursor, with no inhibitor, on two surfaces. The first is bare TiN(100), and the second is amorphous Si₃N₄ with 4.3 NH₂ and 4.3 NH per nm²"], "method": "Plane-wave PAW DFT, on periodic slabs. Learned potentials quenched any glass and proposed the poses and paths, and r²SCAN+rVV10 refined the lowest, so it gives the structures, bond lengths and charges. The other functionals' energies are single points on those structures, with hybrids only where the slab has a gap. A lower pose or path may exist, and only a few sorts of first reaction were searched.", "known_errors": "Such calculations failed our test of whether they predict a measured selectivity. A kinetic rule, which we fixed beforehand, turned their energies into a call of growth on one surface, on the other, or with no selectivity. It was right for 22 of 50 published cases (44%), where always saying “no selectivity” is right for 25. Of the 25 selective cases it got 6 and had 3 backwards, and it called 9 of the other 25 selective. Where all the functionals agreed it was right for 19 of 38. On 24 further cases it got 11, as does that same guess. This tests the slabs, the energies and that rule together, and says nothing of any one energy's accuracy. The simpler comparisons of rates that are given here weren't tested themselves, and neither they nor the methods' agreement should be read as a forecast of whether or where a film grows. Each surface is one small, ideal patch, which is taken to stay as it is. A rate is that of the most reactive site that was found, however scarce, so a face with few such sites can seem as reactive as one with many. Steps, grain boundaries, dirt, later reactions, the precursor's decomposition in the gas and the growth of nuclei are left out, so a ratio of first steps' rates isn't a film's selectivity. This method's transition states missed our check against measurements: r²SCAN+rVV10 put 18 of 19, mostly of small molecules on silicon and metals, lower against the gas than experiments do, and was off by 0.38 eV on average (76% of their mean size, or 3.7 decades in a rate at 250 °C), and rev-vdW-DF2 by 0.30 eV (59%). A second check judged r²SCAN+rVV10's mean errors by pass marks that we fixed beforehand. Its measurements are mostly of small molecules, and its desorptions mostly of weakly bound ones, near 200 K. The 55 free-energy barriers to desorption from metals were 22% off, mostly too high, which passes, but is no better than guessing one value for all (rev-vdW-DF2 was 30% off, mostly too low, and misses). Without Au and Ag r²SCAN+rVV10's error is 32%, which would miss. The 31 on bare oxides and graphite were 18% off, which passes (rev-vdW-DF2 was 29% off, and misses). The 20 prefactors of desorption were 1.5 decades off, mostly too high, which only just passes, but is no better than guessing one value for all. The 16 free-energy barriers to a first reaction on metals were 26% off, mostly too low, which misses (rev-vdW-DF2 was 26% off, mostly too low, and misses). The 14 free-energy barriers to a layer's decomposition on metals were 51% off, mostly too high, which misses, and is no better than guessing one value for all (rev-vdW-DF2 was 50% off, and misses). The worst was four times too high, in a perfect layer that left its fragments no free site, and 3 more layers gave no value. The 10 chances that a precursor reacts at a collision were 4.2 decades off, too high in 8, which misses, and is no better than guessing one value for all (rev-vdW-DF2 was 4.0 decades off, too high in 8, and misses). About half of those references are our estimates from the dose that saturates a face, whereas the calculation is for its best site. The 12 chances that H₂ or CH₄ reacts at a collision with a metal were 1.6 decades off, too high in 12, which passes (rev-vdW-DF2 was 1.0 decades off, too high in 10, and passes). The 43 full layers' densities were 27% off, which misses. On metals the outcome was right for 42 of 43 molecules that react on heating, and 18 of 27 that leave whole, which misses. Another 5 of its slowest cases hadn't ended. No rate was checked for a precursor of Mo, Ru or Hf, on a native oxide, or for any precursor on a layer. The Si₃N₄ slab isn't in its lowest form. The values here count from the slab as it was prepared, unless they say otherwise.", "definitions": "Energies are electronic ones, in eV, with no zero-point term. A binding energy, a top and a reaction energy count from the surface and the molecule apart, and are negative where they lie lower. A reaction's top is its highest saddle, or what stands in for one, and its products may lie higher still. Its barrier is that top above the whole molecule's bound state, as it's given. No barrier was searched between that state and the gas or a path's start, so the desorption barrier is taken as the binding's size. A reaction's values are those of the site where its path was followed, and its product may lie lower at another. A table of the fastest reaction's rates takes each method's own fastest at each temperature. Where an earlier saddle is given, though, it does lie between the gas and the bound state, and the top is the highest after it. A star marks what is bound to the surface, and ·H a molecule or ligand that has taken up a hydrogen.", "rates": {"about": "Rates are by transition-state theory, from each named method's energies on r²SCAN+rVV10's structures, with a value for each temperature. The spread is the range of the methods' logarithms. rev-vdW-DF2 and optB88-vdW are close kin, so their agreement shows little. Gases are ideal, with their translation, rigid rotation, symmetry number and spin. Calculated vibrations are r²SCAN+rVV10's harmonic ones, of the whole molecule and of the surface's light atoms that it engages. A small imaginary one counts as real, and any under 50 cm⁻¹ is raised to that. Estimated vibrations come from a rule of ours, which turns a gas's rigid motions into soft vibrations and is fitted to calculated ones, so their prefactors are only typical ones. On 919 calculated states, most of them outside that fit, it misses the free energy's thermal part by 12% on average (about 13-fold in a rate at 280 °C), and by far more with bulky ligands, so it's shifted to match a like calculated state where there is one. Where H₂ meets a precursor's fragment, the estimate for a top or an added product is instead the median of the like calculated ones, which misses those by 7% on average. Every site is taken to cover 0.2 nm², to match the calculated one, to ignore its neighbours and to trap each molecule that strikes it while it's empty. Desorption follows from that by detailed balance. Where an earlier saddle lies between the gas and the bound molecule, desorption has to cross that too. “At once” marks a constant over kT/h, about 10¹³ s⁻¹, where this theory fails and no spread is given. A reaction's rate is how fast an unreacted site is converted for good, if that were its only reaction. A product can fall back until its by-product leaves, or until a further step uses it up, which is assumed to take a second. Only the time that a site spends unreacted is counted, so a rate can exceed that step's. An H atom that splits off an arriving molecule on a metal is assumed not to return. The rate includes the wait for a molecule, so it can't exceed the collisions, and methods that all reach that limit may still differ on the barrier. Tunnelling, other conformers and a weakly bound molecule's free gliding are left out, so the spread isn't the whole error. These are single steps on an ideal face, and not rates of growth.", "celsius": [150, 250, 350], "pressures_Pa": {"precursor": 10, "co-reactant": 100}}, "surfaces": {"TiN(100)": {"is": "bare TiN(100)", "work_function_eV": {"r²SCAN+rVV10": 2.79}}, "Si₃N₄": {"is": "amorphous Si₃N₄ with 4.3 NH₂ and 4.3 NH per nm²", "note": "This is one patch of 1.2 nm² of one glass, whose sites differ from each other and from other patches'. Its top has tetrahedra that share an edge, which may be unusually reactive.", "slab's_band_edges_from_the_vacuum_eV": {"r²SCAN+rVV10": {"highest_filled": -4.53, "lowest_empty": -0.76}, "HSE06-D3(BJ)": {"highest_filled": -5.15, "lowest_empty": -0.75}}}}, "precursor_on_the_clean_surfaces": {"TiN(100)": {"cell": "1.16 nm², 104 atoms before the gas, 3×3 k-points and 510 eV", "doubts": ["Some of these results are doubtful; see the notes after them."], "whole_molecule": {"held_by": "1 bond between its Ru and the face's N, 1 bond between its H and the face's Ti and 2 bonds between its C and the face's Ti", "shortest_distances_Å": {"its Ru to the face's N": 2.07, "its H to the face's Ti": 1.95, "its C to the face's Ti": 2.53}, "its_most_stretched_bond": "Ru–C, by 78%", "bader_charge_of_the_bound_molecule_e": -0.66, "binding_energy_eV": {"rev-vdW-DF2": -0.9, "optB88-vdW": -1.15}, "vibrations": "calculated"}, "fastest_reaction_by_r²SCAN+rVV10_at_250_C": {"equation": "Ru(C₆H₆)(chd) → Ru(chd)* + C₆H₆*, and then C₆H₆ leaves to the gas", "doubts": ["Some of these results are doubtful; see the notes after them."], "sort": "scission of its Ru–C₆H₆ bond", "lengths_at_its_top_Å": {"Ru–C, parting": 2.79}, "barrier_eV": {"r²SCAN+rVV10": 0.23, "rev-vdW-DF2": 0.21, "optB88-vdW": 0.17, "spread": "0.06 eV (26%)"}, "top_eV": {"r²SCAN+rVV10": -0.96, "rev-vdW-DF2": -0.69, "optB88-vdW": -0.98, "spread": "0.29 eV (30%)"}, "reaction_energy_with_the_by_product_in_the_gas_eV": {"r²SCAN+rVV10": -0.97, "rev-vdW-DF2": -0.82, "optB88-vdW": -1.03, "spread": "0.21 eV (22%)"}, "desorption_barrier_of_the_by_product_eV": {"r²SCAN+rVV10": 0.9, "rev-vdW-DF2": 0.73, "optB88-vdW": 0.89, "spread": "0.17 eV (19%)"}, "vibrations": "calculated", "log10_prefactor_per_second_at_250_C": 13.7, "notes_on_the_results": {"doubts": ["Its path starts from a form in which a ring has slipped on its metal. The one way there that DFT traced has a saddle above the rest of its path, at about +0.16 eV in r²SCAN+rVV10. The bound molecule lies behind that too, so it counts in the rate from the gas, but not in the barrier from there. Another way might be lower.", "Its by-product was taken away and the rest relaxed. A short scan of any bond that held it met nothing harder than the reaction itself, but no saddle was searched for, so the rate is an upper limit."]}}, "notes_on_the_results": {"doubts": ["The bound molecule has a bond far longer than in the gas (Ru–C, by 78%), so it's only loosely called whole. Its binding, and the barriers that count from it, are those of a molecule that has already opened or partly come apart."]}}, "Si₃N₄": {"cell": "1.16 nm², 105 atoms before the gas, 1×1 k-points and 510 eV", "whole_molecule": {"held_by": "no bond or hydrogen bond, going by distances", "shortest_distances_Å": {"its Ru to the face's H": 2.95}, "bader_charge_of_the_bound_molecule_e": -0.02, "binding_energy_eV": {"r²SCAN+rVV10": -0.91, "rev-vdW-DF2": -0.79, "optB88-vdW": -1.04, "HSE06-D3(BJ)": -1.03, "ωB97M-V": -1.05, "spread": "0.26 eV (29%)"}, "vibrations": "calculated", "desorption": {"log10_prefactor_per_second_at_250_C": 18.0, "log10_rate_constant_per_second": {"r²SCAN+rVV10": [8.4, 10.3, 11.5], "rev-vdW-DF2": [9.8, 11.4, 12.5], "optB88-vdW": [6.9, 9.0, 10.5], "HSE06-D3(BJ)": [7.0, 9.2, 10.6], "ωB97M-V": [6.7, 8.9, 10.3], "spread": [3.1, 2.5, 2.2]}}}, "fastest_reaction_by_r²SCAN+rVV10_at_250_C": {"equation": "N–H* + Ru(C₆H₆)(chd) → N–Ru(C₆H₆)(chd·H)*", "doubts": ["Some of these results are doubtful; see the notes after them."], "sort": "addition of the face's N–H to its chd ligand and its Ru", "lengths_at_its_top_Å": {"N–H, parting": 1.51, "H–C, forming": 2.35, "Ru–N, forming": 2.09}, "bader_charge_of_the_gas's_atoms_at_its_end_e": 0.52, "barrier_eV": {"r²SCAN+rVV10": 1.84, "rev-vdW-DF2": 1.74, "optB88-vdW": 1.63, "HSE06-D3(BJ)": 1.98, "ωB97M-V": 2.26, "spread": "0.63 eV (34%)"}, "top_eV": {"r²SCAN+rVV10": 0.92, "rev-vdW-DF2": 0.94, "optB88-vdW": 0.59, "HSE06-D3(BJ)": 0.95, "ωB97M-V": 1.2, "spread": "0.61 eV (66%)"}, "reaction_energy_eV": {"r²SCAN+rVV10": 0.01, "rev-vdW-DF2": 0.13, "optB88-vdW": -0.26, "HSE06-D3(BJ)": -0.07, "ωB97M-V": 0.07, "spread": "0.39 eV"}, "vibrations": "calculated", "log10_prefactor_per_second_at_250_C": 13.3, "notes_on_the_results": {"doubts": ["By r²SCAN+rVV10 at 250 °C its product mostly falls back, so its rate rests on the assumed further step, and would be higher if that is quicker.", "Another proposed path, which might be lower, came to nothing in DFT.", "A path with a saddle 0.10 eV lower was passed over, for its poorer product or its other stages."]}}, "other_reactions": [{"equation": "N–H* + Ru(C₆H₆)(chd) → N–Ru(chd)(C₆H₆·H)*", "doubts": ["Some of these results are doubtful; see the notes after them."], "r²SCAN+rVV10": {"top_eV": 1.01, "reaction_energy_eV": 0.6}, "notes_on_the_results": {"doubts": ["At 250 °C its product mostly falls back.", "Its reaction energy is that of a lower form of the product, to which no way was calculated."]}}, {"equation": "Ru(C₆H₆)(chd) → Ru(C₆H₆)* + chd", "doubts": ["Some of these results are doubtful; see the notes after them."], "r²SCAN+rVV10": {"top_eV": 1.82, "reaction_energy_with_the_by_product_in_the_gas_eV": 1.78}, "notes_on_the_results": {"doubts": ["Its top is a constrained structure, and no saddle."]}}]}}, "co_reactant_on_the_clean_surface": {"TiN(100)": {"cell": "1.16 nm², 104 atoms before the gas, 3×3 k-points and 510 eV", "whole_molecule": {"held_by": "no bond or hydrogen bond, going by distances", "shortest_distances_Å": {"its H to the face's Ti": 2.24}, "bader_charge_of_the_bound_molecule_e": -0.02, "binding_energy_eV": {"r²SCAN+rVV10": -0.18, "rev-vdW-DF2": -0.12, "optB88-vdW": -0.13, "spread": "0.06 eV (33%)"}, "vibrations": "calculated", "desorption": {"log10_rate_constant_per_second": {"r²SCAN+rVV10": ["at once", "at once", "at once"], "rev-vdW-DF2": ["at once", "at once", "at once"], "optB88-vdW": ["at once", "at once", "at once"]}}}, "fastest_reaction_by_r²SCAN+rVV10_at_250_C": {"equation": "H₂ → H* + H*, on the face's metal atoms", "doubts": ["Some of these results are doubtful; see the notes after them."], "sort": "scission of its H–H bond on the face's metal atoms", "lengths_at_its_top_Å": {"H–H, parting": 1.4}, "bader_charge_of_the_gas's_atoms_at_its_end_e": -1.01, "barrier_eV": {"r²SCAN+rVV10": 1.18, "rev-vdW-DF2": 1.27, "optB88-vdW": 1.26, "spread": "0.09 eV (8%)"}, "top_eV": {"r²SCAN+rVV10": 1.01, "rev-vdW-DF2": 1.16, "optB88-vdW": 1.13, "spread": "0.15 eV (15%)"}, "reaction_energy_eV": {"r²SCAN+rVV10": 0.34, "rev-vdW-DF2": 0.64, "optB88-vdW": 0.52, "spread": "0.30 eV (88%)"}, "vibrations": "calculated", "log10_prefactor_per_second_at_250_C": 12.2, "notes_on_the_results": {"doubts": ["By r²SCAN+rVV10 at 250 °C its H could return within a second, so its rate holds only if that H is carried off."]}}, "log10_rate_of_the_fastest_reaction_per_site_per_second": {"r²SCAN+rVV10": [-7.3, -5.1, -3.6], "rev-vdW-DF2": [-9.1, -6.6, -4.8], "optB88-vdW": [-8.8, -6.3, -4.6], "spread": [1.8, 1.5, 1.2]}, "other_reactions": [{"equation": "H₂ → H* + H*, with one H going to the face's N", "r²SCAN+rVV10": {"top_eV": 0.68, "reaction_energy_eV": 0.59}, "notes_on_the_results": {"doubts": ["At 250 °C its product mostly falls back."]}}]}}, "co_reactant_on_what_the_precursor_leaves_at_250_C": {"Si₃N₄": {"the_fragment": "It's the product of N–H* + Ru(C₆H₆)(chd) → N–Ru(C₆H₆)(chd·H)*. The fragment is taken as given. By r²SCAN+rVV10 at 250 °C and 10 Pa it forms at 10^-9.5 s⁻¹ for each site, and falls back at 10^6.5 s⁻¹. That first reaction has doubts of its own. ·H₂ marks a ligand that has taken up two hydrogens. An atom that is called the face's may be the fragment's.", "cell": "1.16 nm², 132 atoms before the gas, 1×1 k-points and 510 eV", "whole_molecule": {"held_by": "no bond or hydrogen bond, going by distances", "shortest_distances_Å": {"its H to the face's N": 2.68}, "bader_charge_of_the_bound_molecule_e": -0.01, "binding_energy_eV": {"r²SCAN+rVV10": -0.12, "rev-vdW-DF2": -0.14, "optB88-vdW": -0.17, "HSE06-D3(BJ)": -0.16, "ωB97M-V": -0.13, "spread": "0.05 eV (42%)"}, "vibrations": "calculated", "desorption": {"log10_prefactor_per_second_at_250_C": 13.0, "log10_rate_constant_per_second": {"r²SCAN+rVV10": [12.7, 12.7, 12.8], "rev-vdW-DF2": [12.4, 12.5, 12.6], "optB88-vdW": [12.0, 12.2, 12.3], "HSE06-D3(BJ)": [12.2, 12.4, 12.5], "ωB97M-V": [12.5, 12.6, 12.7], "spread": [0.7, 0.5, 0.5]}}}, "fastest_reaction_by_r²SCAN+rVV10_at_250_C": {"equation": "Ru(C₆H₆)(chd·H)* + H₂ → Ru(chd·H)(H₂)* + C₆H₆, with the co-reactant's H–H bond parted", "sort": "displacement of the fragment's C₆H₆", "lengths_at_its_top_Å": {"Ru–C, parting": 2.15, "Ru–H, forming": 2.44}, "barrier_eV": {"r²SCAN+rVV10": 0.41, "rev-vdW-DF2": 0.49, "optB88-vdW": 0.48, "HSE06-D3(BJ)": 0.49, "ωB97M-V": 0.47, "spread": "0.08 eV (20%)"}, "top_eV": {"r²SCAN+rVV10": 0.29, "rev-vdW-DF2": 0.35, "optB88-vdW": 0.31, "HSE06-D3(BJ)": 0.34, "ωB97M-V": 0.34, "spread": "0.06 eV (21%)"}, "reaction_energy_with_the_by_product_in_the_gas_eV": {"r²SCAN+rVV10": 0.47, "rev-vdW-DF2": 0.44, "optB88-vdW": 0.58, "HSE06-D3(BJ)": 0.52, "ωB97M-V": 0.57, "spread": "0.14 eV (30%)"}, "desorption_barrier_of_the_by_product_eV": {"r²SCAN+rVV10": 0.99, "rev-vdW-DF2": 0.86, "optB88-vdW": 1.04, "HSE06-D3(BJ)": 1.01, "ωB97M-V": 1.05, "spread": "0.19 eV (19%)"}, "vibrations": "calculated", "log10_prefactor_per_second_at_250_C": 11.3}, "log10_rate_of_the_fastest_reaction_per_site_per_second": {"r²SCAN+rVV10": [-0.3, 0.6, 1.2], "rev-vdW-DF2": [-0.9, 0.0, 0.7], "optB88-vdW": [-0.5, 0.5, 1.1], "HSE06-D3(BJ)": [-0.8, 0.2, 0.8], "ωB97M-V": [-0.9, 0.1, 0.8], "spread": [0.6, 0.6, 0.5]}, "other_reactions": [{"equation": "Ru(C₆H₆)(chd·H)* + H₂ → RuH(C₆H₆)(chd·H)* + H*, with that H on an atom that held the fragment", "doubts": ["Some of these results are doubtful; see the notes after them."], "r²SCAN+rVV10": {"top_eV": 0.31}, "notes_on_the_results": {"doubts": ["Its reaction energy is that of a lower form of the product, to which no way was calculated."]}}, {"equation": "Ru(C₆H₆)(chd·H)* + H₂ → RuH(C₆H₆)* + chd·H₂", "no_result": "DFT followed it, but its top, its product or its rate was unsound, so its values are left out. As calculated it wasn't clearly faster than those that are given, though it might be."}]}}, "comparison": {"about": "These are calculated steps on ideal slabs, and no forecast of whether or where a film grows, even where the methods agree. A rule that we built on such steps called 22 of 50 published cases of selective deposition rightly (44%), where always saying “no selectivity” gets 25. What follows comes from the same states as the rates above. The precursor's uptake is how often an empty site gains it for at least a second. Where the bound molecule stays that long, every collision is assumed to count, less any that a calculated saddle before that state turns back. Otherwise it's the collisions times the chance of its likeliest reaction that leaves its central atom there. It has a range where a product can fall back or carry that atom off, or where the whole molecule, if it ignored its neighbours, would fill most sites but leaves within a second, as the further step that uses that state up takes a second or no time. Where r²SCAN+rVV10 has a by-product leave within that second, its calculated exit is the further step, and gives no range.", "log10_of_the_precursor's_uptake_on_TiN(100)_over_that_on_Si₃N₄": {"r²SCAN+rVV10": ["7.8 to 12.5", "6.2 to 12.8", "5.2 to 12.8"], "rev-vdW-DF2": ["5.6 to 11.4", "4.5 to 11.9", "3.7 to 11.1"], "optB88-vdW": ["4.9 to 10.3", "3.8 to 11.0", "3.2 to 10.6"], "spread": [2.9, 2.4, 2.2]}, "at_250_C": "By r²SCAN+rVV10, on TiN(100) the precursor is taken up by reacting (Ru(C₆H₆)(chd) → Ru(chd)* + C₆H₆*, and then C₆H₆ leaves to the gas), at about 10^-3 s⁻¹. On TiN(100) part of that reaction's way has no calculated top, so the rate may be too high. On TiN(100) that reaction may have an easier way than the one that is given, so the rate may be too low. On Si₃N₄ the precursor is taken up by reacting (N–H* + Ru(C₆H₆)(chd) → N–Ru(C₆H₆)(chd·H)*), at under 10^-10 s⁻¹, or at about 10^-9 s⁻¹ if that product, which can fall back, is used up at once. On Si₃N₄ that reaction may have an easier way than the one that is given, so the rate may be too low. Its calculated uptake is at least tenfold faster on TiN(100) by all 3 methods. It's under 10^-4 s⁻¹ on both by rev-vdW-DF2."}, "run_times": {"about": "Measured hours of all the calculations that this pair draws on, most of which other records share. A card is a GPU.", "programs": ["dft", "dft", "PET-MAD-S 1.6.0", "simple-dftd3 1.7"], "r²SCAN+rVV10": {"core_hours": 803.72, "card_hours": 1.85}, "rev-vdW-DF2": {"core_hours": 39.02}, "optB88-vdW": {"core_hours": 46.0}, "HSE06-D3(BJ)": {"core_hours": 10.24, "card_hours": 0.11}, "ωB97M-V": {"core_hours": 41.98, "card_hours": 0.22}, "searches, and other runs": {"core_hours": 361.02, "card_hours": 0.28}}}